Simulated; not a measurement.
{"formula": "FeAsSe", "space_group": "Pmn2_1", "property": "band gap", "method": {"name": "HSE06, without phonons or spin–orbit coupling", "program": "dft", "known_error": "In our tests HSE06 left no gap in two magnets that are measured to have one of about 1 eV or more."}, "notes": ["The calculation keeps the crystal's symmetry, so it could miss a gap that needs orbitals or charges to order, or atoms to pair.", "The remaining notes are on the crystal's structure and ground state.", "r²SCAN can give a metal moments that are too large, or that the real one lacks, and can choose the wrong order."], "structure": {"cell": {"a": 3.348, "b": 5.88, "c": 4.956}, "sites": [["Fe", "2a", 0, 0.2501, 0], ["As", "2a", 0, 0.6103, 0.2014], ["Se", "2a", 0, 0.8791, 0.8116]], "relaxed_in": "r²SCAN", "starting_structure": "a calculated one from the Open Quantum Materials Database"}, "values": {"band_gap_eV": 0.0}, "measured": ["Measured on FeAsSe (arsenopyrite type, P21/c): band gap 0.6 eV (ceramic, thermal gap, from resistivity at 600-900 K, resistivity vs temperature).", "Measured on FeAsSe (arsenopyrite type, P21/c): band gap 0.6 eV (ceramic, thermal gap, from data at 600-900 K, resistivity versus temperature)."], "ground_state": {"method": "r²SCAN", "program": "dft", "energy_above_hull_meV_per_atom": 50, "band_gap_eV": 0.0, "magnetic_order": "antiferromagnetic"}, "notes_on_the_results": {"notes": ["The valence and conduction bands overlap, by at least 0.39 eV."]}, "run_times": {"this_property": ["HSE06 single point with band energies, 2 runs (6 atoms, 192 k-points, spin-polarised): 1.9 min (bands at 7 k-points) and 2.1 min (bands at 6 k-points) on 16 vCPUs (Intel Xeon).", "PBEsol+U single point, 6 runs (6 atoms, 45 k-points, spin-polarised): 8 to 32 s each on 4 vCPUs (Intel Xeon), summing to 93 s.", "PBEsol+U search for the lowest filling of the orbitals (6 atoms, 45 k-points, spin-polarised, light settings): 45 s on 4 vCPUs (Intel Xeon).", "Together these used 73 vCPU-minutes."]}}